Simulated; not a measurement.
{"material": "Nb₃Rh on α-Ga₂O₃(11-20)", "family": "contacts to zinc oxide and gallium oxide", "design": {"semiconductor": "alpha-Ga2O3", "face": "(11-20)", "contact": "Nb3Rh"}, "name": "Nb₃Rh on α-Ga₂O₃(11-20)", "semiconductor": "alpha-Ga2O3", "semiconductor_face": "(11-20)", "contact": "Nb3Rh", "contact_structure": "relaxed from COD 1538197", "contact_space_group": "Pm-3n", "spin": "none, so any magnetic order is left out", "terminating_element": null, "segregated_element": null, "method": "Periodic cells of alternating semiconductor and contact, each with two interfaces and its own orientation of the contact, which takes the strain. The learned potential PET-MAD chose each cell's endings and arrangement. Our DFT code then relaxed all but the semiconductor's middle in r²SCAN (PAW, 480 eV). A barrier joins r²SCAN's Fermi level to the bulk's HSE06 band edges through the electrostatic potential in that middle, with spin–orbit coupling in the valence edge. It and the interface energy are means of the cell's two interfaces. The interface energy is against the bulk semiconductor and the strained contact, whose strain energy is the learned potential's, at the chemical potentials given, which are in the middle of any range that is left free, and against the pure element for any added atoms. That with no reservoir has each cell at the potentials that favour it least, of those that the two crystals allow. A relaxation has settled once its forces are under 0.12 eV/Å and the next step promises under 0.03 eV, or once they are under 0.35 eV/Å and two steps have gained under 0.03 eV.", "check_against_measurements": {"summary": "This method failed its comparison with measurements on such contacts. Against published electron barriers of 28 contacts on ZnO and β-Ga₂O₃, it was 0.57 eV off (root mean square), and 0.28 eV too low on average. The difference between two contacts was 0.75 eV off, which is worse than the 0.25 eV of predicting none, as it makes barriers vary with the metal far more than measured ones do. Compounds and interface energies are unchecked. That comparison came before the search was made to favour stoichiometric faces, and a rerun of most of its cases was still worse than predicting none. The calculated gaps of ZnO and β-Ga₂O₃ are only 2.50 and 4.19 eV, against a measured 3.35 (as quoted in Allen's thesis, University of Canterbury, 2008) and 4.88 (as quoted by Mock et al., Physical Review B 96, 245205, 2017), so hole barriers are probably too low. So these values are this method's, and aren't known to be a real contact's.", "properties": {}}, "notes": ["every interface is clean and at 0 K; the search lets the outer 3 to 4 Å of each crystal mix, which for a reactive metal can take up most or all of the contact, as that may be only 11 Å thick", "the search is short and can miss the lowest arrangement, and the barriers have no image lowering or band bending", "the k-mesh is shifted to leave out the zone's centre, so states at a band's very edge aren't sampled; a negative barrier means that the Fermi level lies in the band, and its size is rough", "VASP supplied the band edges' small steps from the k-mesh to the true extrema, and the spin–orbit shift", "in choosing the cells, any more or less O than a stoichiometric face has was priced at whichever end of the semiconductor's range of chemical potentials favours it least"], "caution": "Some of these results are doubtful; see the notes after them.", "electron_barrier_eV": 0.42, "hole_barrier_eV": 4.2, "hse06_band_gap_eV": 4.62, "interface_energy_J_per_m2": -2.48, "interface_energy_with_no_reservoir_J_per_m2": 0.47, "values_are": "means over the cells", "cells_without_a_result": 0, "barrier_standard_error_eV": 0.27, "barrier_standard_error_is": "from the 0.27 eV by which such a contact's cells usually scatter", "chemical_potentials_against_the_elements_eV": {"Ga": -2.59, "O": -1.72, "Nb": -0.21, "Rh": -0.63}, "cells": [{"contact_face": "(110)", "contact_strains_percent": [6.6, -3.2], "area_angstrom2": 38.7, "formula": "Ga32Nb26O56Rh8", "electron_barrier_eV": 0.42, "hole_barrier_eV": 4.2, "interface_energy_J_per_m2": -2.48, "rough_electron_barriers_at_the_semiconductors_upper_and_lower_faces_from_the_field_in_its_middle_eV": [0.35, 0.49], "k_mesh": [6, 4, 1], "largest_force_eV_per_angstrom": 0.067, "relaxation_settled": true, "thickest_mixed_layer_angstrom": 1.7, "contact_atoms": 34, "contact_atoms_over_3.6_angstrom_from_the_semiconductors": 17, "structure_from_the_learned_potential": {"lattice_angstrom": [[5.325, 0.0, 0.0], [0.659, 7.264, 0.0], [0.954, -1.949, 36.716]], "species": ["Nb", "Nb", "Rh", "Rh", "Nb", "Nb", "Nb", "Nb", "O", "O", "O", "O", "O", "O", "Ga", "Ga", "Ga", "Ga", "O", "O", "O", "O", "O", "O", "Ga", "Ga", "Ga", "Ga", "O", "O", "O", "O", "O", "O", "Ga", "Ga", "Ga", "Ga", "O", "O", "O", "O", "O", "O", "Ga", "Ga", "Ga", "Ga", "O", "O", "O", "O", "O", "O", "Ga", "Ga", "Ga", "Ga", "O", "O", "O", "O", "O", "O", "Ga", "Ga", "Ga", "Ga", "O", "O", "O", "O", "O", "O", "Ga", "Ga", "Ga", "Ga", "O", "O", "O", "O", "O", "O", "Ga", "Ga", "Ga", "Ga", "O", "O", "O", "O", "O", "O", "Nb", "Nb", "Nb", "Nb", "O", "O", "Rh", "Rh", "Nb", "Nb", "Nb", "Nb", "Nb", "Nb", "Rh", "Rh", "Nb", "Nb", "Nb", "Nb", "Nb", "Nb", "Rh", "Rh", "Nb", "Nb", "Nb", "Nb"], "cartesian_positions_angstrom": [[2.399, 6.538, -13.817], [4.588, 1.285, -13.792], [4.929, 5.727, -13.001], [2.014, 2.054, -12.946], [5.001, 3.13, -11.67], [2.234, 4.626, -11.687], [0.265, 0.079, -11.405], [2.913, 0.378, -11.281], [3.73, 4.058, -10.435], [2.346, 6.289, -10.31], [5.41, 1.71, -10.201], [2.765, 1.543, -9.651], [5.152, 6.606, -9.582], [0.994, 4.058, -9.929], [4.614, 4.698, -8.881], [1.374, 2.523, -8.817], [1.682, 6.274, -8.56], [4.287, 1.107, -8.64], [0.843, 0.737, -7.9], [4.788, 2.94, -7.99], [3.191, 5.43, -7.794], [0.518, 5.385, -7.313], [2.141, 2.921, -7.077], [3.538, 0.689, -6.961], [4.35, 6.181, -6.246], [1.663, 1.069, -6.195], [1.978, 4.636, -6.228], [4.053, 2.598, -6.239], [3.881, 4.352, -5.503], [2.431, 6.526, -5.514], [5.501, 1.826, -5.262], [2.833, 1.837, -4.745], [1.201, 4.335, -4.524], [5.114, 6.547, -4.528], [1.357, 2.582, -3.738], [4.298, 1.05, -3.738], [4.627, 4.682, -3.738], [1.687, 6.214, -3.738], [0.873, 0.713, -2.982], [4.781, 2.919, -2.982], [3.157, 5.448, -2.76], [5.819, 5.448, -2.225], [3.536, 0.713, -2.003], [2.119, 2.919, -2.003], [4.349, 6.214, -1.246], [1.965, 4.682, -1.246], [1.635, 1.05, -1.246], [4.019, 2.582, -1.246], [3.865, 4.345, -0.489], [2.449, 6.551, -0.489], [5.49, 1.816, -0.267], [2.827, 1.816, 0.267], [1.203, 4.345, 0.489], [5.111, 6.551, 0.489], [1.357, 2.582, 1.246], [4.298, 1.05, 1.246], [4.627, 4.682, 1.246], [1.687, 6.214, 1.246], [0.873, 0.713, 2.003], [4.781, 2.919, 2.003], [3.157, 5.448, 2.225], [0.494, 5.448, 2.76], [3.536, 0.713, 2.982], [2.119, 2.919, 2.982], [4.349, 6.214, 3.738], [1.965, 4.682, 3.738], [1.635, 1.05, 3.738], [4.019, 2.582, 3.738], [3.866, 4.341, 4.509], [2.449, 6.557, 4.516], [5.489, 1.813, 4.753], [2.828, 1.816, 5.279], [1.21, 4.34, 5.496], [5.103, 6.556, 5.505], [4.645, 4.667, 6.209], [1.359, 2.565, 6.234], [1.674, 6.235, 6.224], [4.29, 1.067, 6.252], [4.794, 2.93, 7.036], [0.858, 0.715, 7.049], [3.156, 5.441, 7.208], [0.502, 5.439, 7.751], [2.117, 2.888, 8.006], [3.523, 0.761, 8.015], [4.322, 6.22, 8.636], [1.974, 4.652, 8.669], [4.042, 2.614, 8.765], [1.583, 1.081, 8.792], [2.474, 6.556, 9.501], [3.847, 4.37, 9.532], [5.437, 1.797, 9.837], [5.174, 6.651, 10.298], [2.668, 1.791, 10.389], [1.219, 4.226, 10.432], [2.047, 5.848, 11.39], [4.786, 5.032, 11.471], [4.27, 0.99, 11.488], [1.322, 2.503, 11.758], [4.637, 3.008, 11.903], [2.944, 1.433, 13.112], [0.97, 7.203, 13.29], [3.226, 4.027, 13.347], [3.628, 6.608, 13.788], [0.789, 4.572, 14.106], [4.44, 1.972, 14.801], [1.759, 1.867, 14.857], [3.386, 4.736, 15.828], [0.847, 6.479, 15.853], [0.595, 3.732, 16.714], [2.955, 0.153, 16.684], [3.15, 2.858, 17.551], [0.361, 1.06, 17.558], [4.764, 5.583, 18.48], [2.099, 5.576, 18.519], [3.036, 1.055, 19.387], [0.487, 2.853, 19.412], [0.279, 0.149, 20.249], [3.262, 3.751, 20.243], [3.487, 6.505, 21.16], [0.689, 4.666, 21.18], [4.432, 1.93, 22.162], [1.767, 1.969, 22.149]]}, "structure_relaxed_in_r2scan": {"lattice_angstrom": [[5.325, 0.0, 0.0], [0.659, 7.264, 0.0], [1.004, -1.897, 36.73]], "species": ["Nb", "Nb", "Rh", "Rh", "Nb", "Nb", "Nb", "Nb", "O", "O", "O", "O", "O", "O", "Ga", "Ga", "Ga", "Ga", "O", "O", "O", "O", "O", "O", "Ga", "Ga", "Ga", "Ga", "O", "O", "O", "O", "O", "O", "Ga", "Ga", "Ga", "Ga", "O", "O", "O", "O", "O", "O", "Ga", "Ga", "Ga", "Ga", "O", "O", "O", "O", "O", "O", "Ga", "Ga", "Ga", "Ga", "O", "O", "O", "O", "O", "O", "Ga", "Ga", "Ga", "Ga", "O", "O", "O", "O", "O", "O", "Ga", "Ga", "Ga", "Ga", "O", "O", "O", "O", "O", "O", "Ga", "Ga", "Ga", "Ga", "O", "O", "O", "O", "O", "O", "Nb", "Nb", "Nb", "Nb", "O", "O", "Rh", "Rh", "Nb", "Nb", "Nb", "Nb", "Nb", "Nb", "Rh", "Rh", "Nb", "Nb", "Nb", "Nb", "Nb", "Nb", "Rh", "Rh", "Nb", "Nb", "Nb", "Nb"], "cartesian_positions_angstrom": [[2.378, 6.51, -13.811], [4.568, 1.276, -13.776], [4.889, 5.71, -12.978], [1.95, 2.04, -13.006], [4.985, 3.163, -11.654], [2.271, 4.628, -11.682], [0.203, 0.071, -11.404], [2.827, 0.435, -11.308], [3.71, 4.041, -10.38], [2.342, 6.297, -10.31], [5.389, 1.698, -10.165], [2.746, 1.53, -9.63], [5.168, 6.586, -9.505], [0.982, 4.055, -9.909], [4.614, 4.709, -8.877], [1.355, 2.513, -8.814], [1.663, 6.267, -8.568], [4.277, 1.103, -8.637], [0.841, 0.725, -7.873], [4.78, 2.94, -7.969], [3.175, 5.43, -7.763], [0.517, 5.384, -7.261], [2.134, 2.915, -7.042], [3.544, 0.695, -6.927], [4.352, 6.177, -6.247], [1.664, 1.069, -6.199], [1.978, 4.64, -6.23], [4.053, 2.601, -6.244], [3.874, 4.346, -5.474], [2.441, 6.536, -5.478], [5.497, 1.828, -5.235], [2.833, 1.834, -4.715], [1.205, 4.34, -4.499], [5.114, 6.544, -4.503], [1.357, 2.582, -3.738], [4.298, 1.05, -3.738], [4.627, 4.682, -3.738], [1.687, 6.214, -3.738], [0.873, 0.713, -2.982], [4.781, 2.919, -2.982], [3.157, 5.448, -2.76], [5.819, 5.448, -2.225], [3.536, 0.713, -2.003], [2.119, 2.919, -2.003], [4.349, 6.214, -1.246], [1.965, 4.682, -1.246], [1.635, 1.05, -1.246], [4.019, 2.582, -1.246], [3.865, 4.345, -0.489], [2.449, 6.551, -0.489], [5.49, 1.816, -0.267], [2.827, 1.816, 0.267], [1.203, 4.345, 0.489], [5.111, 6.551, 0.489], [1.357, 2.582, 1.246], [4.298, 1.05, 1.246], [4.627, 4.682, 1.246], [1.687, 6.214, 1.246], [0.873, 0.713, 2.003], [4.781, 2.919, 2.003], [3.157, 5.448, 2.225], [0.494, 5.448, 2.76], [3.536, 0.713, 2.982], [2.119, 2.919, 2.982], [4.349, 6.214, 3.738], [1.965, 4.682, 3.738], [1.635, 1.05, 3.738], [4.019, 2.582, 3.738], [3.868, 4.344, 4.487], [2.446, 6.552, 4.492], [5.488, 1.813, 4.723], [2.826, 1.813, 5.255], [1.204, 4.331, 5.472], [5.109, 6.56, 5.476], [4.646, 4.665, 6.208], [1.357, 2.558, 6.241], [1.674, 6.236, 6.221], [4.288, 1.065, 6.252], [4.786, 2.923, 7.004], [0.86, 0.717, 7.023], [3.158, 5.445, 7.167], [0.504, 5.443, 7.718], [2.114, 2.891, 7.986], [3.506, 0.748, 7.982], [4.32, 6.219, 8.63], [1.985, 4.659, 8.656], [4.033, 2.606, 8.761], [1.587, 1.073, 8.809], [2.483, 6.536, 9.486], [3.851, 4.374, 9.473], [5.42, 1.773, 9.774], [5.174, 6.646, 10.278], [2.67, 1.801, 10.379], [1.205, 4.229, 10.377], [2.011, 5.808, 11.401], [4.763, 5.03, 11.452], [4.302, 1.01, 11.457], [1.33, 2.593, 11.766], [4.622, 3.004, 11.803], [2.986, 1.393, 13.096], [0.98, 7.218, 13.25], [3.247, 4.049, 13.321], [3.652, 6.627, 13.793], [0.788, 4.565, 14.096], [4.414, 1.988, 14.838], [1.744, 1.922, 14.804], [3.409, 4.778, 15.804], [0.91, 6.507, 15.853], [0.594, 3.758, 16.701], [2.983, 0.188, 16.667], [3.155, 2.891, 17.54], [0.384, 1.107, 17.55], [4.781, 5.613, 18.467], [2.108, 5.621, 18.506], [3.046, 1.104, 19.383], [0.51, 2.872, 19.412], [0.295, 0.168, 20.265], [3.283, 3.784, 20.251], [3.53, 6.512, 21.136], [0.712, 4.708, 21.176], [4.423, 1.956, 22.136], [1.764, 2.018, 22.107]]}}], "notes_on_the_results": {"notes": ["in cell 1 one or more of the contact's atoms have at least four O neighbours, as in their oxide, which the mixed layer's thickness can miss; the barrier is that of this reacted interface", "in cell 1 the two interfaces together hold much more O than the semiconductor's formula gives, as the search could add and remove atoms; a real contact with less O to draw on could have another barrier", "in its cell the two crystals have mixed, so the interface isn't abrupt: the barrier there is that of the mixed layer found, and not of the contact's own crystal and face, and the interface energy includes the heat of that reaction, as far as this thin cell and short search let it go", "the search could add or remove atoms at the chemical potentials given, as if from a reservoir, and the interface energy includes what that gained; had the two crystals been their only source, with pure elements left over, the same cells would give 0.47 J/m², or less if those elements reacted in turn"]}, "run_times": ["structure search with the learned potential PET-MAD (122 atoms): 716 s on 16 vCPUs (AMD EPYC).", "r²SCAN relaxation in our DFT code (122 atoms): 241 s on 16 vCPUs (Intel Xeon).", "r²SCAN single point in our DFT code (122 atoms): 882 s on 16 vCPUs (Intel Xeon)."]}